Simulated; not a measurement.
{"material": "amorphous Si₆₃La₃₇ oxide", "nominal_atomic_percent": {"La": 13.14, "O": 64.48, "Si": 22.38}, "how_its_cells_were_made": "The learned potential PET-MAD-S 1.6 cooled 6 melts of about 101 atoms (starting temperature 3700 to 4200 K) at 81 to 93 K/ps, with its pressure corrected to DFT's, to 45% of their starting temperature, and then to 300 K in a few ps. VASP, in r²SCAN+rVV10 without spin, then relaxed each glass's atoms and volume at 0 K. Springs kept the hot anions from pairing. So fast a quench leaves more disorder than a real glass has, and the composition may really crystallise or unmix.", "cells": 6, "density": {"method": "The volume that VASP's r²SCAN+rVV10 gave after the learned potential's quench.", "known_error": "It was 4% from the measured density (root mean square) in 45 oxide glasses and dense films.", "g_per_cm3": 4.08}, "thermal_conductivity": {"method": "Calculated by the harmonic theory of Allen and Feldman, in r²SCAN+rVV10 without spin, by our plane-wave PAW DFT code. That relaxed each cell's atoms again at its volume, to 0.003 eV/Å, and found its force constants by perturbation theory, at 500 eV and Γ. They were interpolated to 4×4×4 wavevectors, with the long-ranged forces of the Born charges. A mode's diffusivity sums its couplings to the others by the heat flux, and we gave that sum's delta function a Gaussian's standard deviation of 1.2 to 1.3 meV, which is four spacings of the lower half of the modes. The modes have Bose–Einstein statistics, and the structure is frozen at every temperature. Anharmonicity, the long free paths of sound waves, any electrons' heat and a film's interfaces are left out.", "known_error": "It usually reads low, and it failed its check on films. For about 55 bulk oxide glasses at room temperature, it gave a median 0.8 of the measured value, and 0.65 to 1.1 for eight in ten. About a quarter of those were measured as diffusivities, which we multiplied by our own heat capacities. For 19 oxide and nitride films the median was 0.8 too, but that range was 0.5 to 1.6, and it predicted the changes between one laboratory's films no better than assuming none. In–Zn and In–Ga–Zn oxides read 0.45 to 0.75, and no oxide of Hf or Zr could be checked. Other temperatures are nearly unchecked, and the cold values can be much lower still, as Si₃N₄'s was at 100 K.", "numerical_tests": "In tests on three to fourteen oxide cells each, other k-points, a higher cutoff or HSE06 moved the value at 300 K by under 2%. Twice the atoms moved Al₂O₃'s by 2%, and SiO₂'s by −1 ± 8%. VASP's force constants, with our own sum, agreed within 3% in two cells.", "cautions": ["Some of these results are doubtful; see the notes after them."], "at_300_k_w_per_m_k": 0.616, "its_standard_error_over_the_cells": 0.02, "by_cell_at_300_k_w_per_m_k": {"1": 0.562, "2": 0.645, "3": 0.656, "4": 0.639, "5": 0.582, "6": 0.61}, "thermal_diffusivity_at_300_k_mm2_per_s": 0.314, "by_temperature_w_per_m_k": {"100 K": 0.343, "150 K": 0.449, "200 K": 0.523, "250 K": 0.576, "300 K": 0.616, "400 K": 0.67, "500 K": 0.705, "600 K": 0.727}, "notes_on_the_results": {"cautions": ["In cell 1, some interpolated modes away from Γ are imaginary, and are left out."]}}, "minimum_thermal_conductivity": {"method": "Cahill and Pohl's formula, for comparison, with the speeds of sound from Voigt's averages of VASP's r²SCAN+rVV10 elastic constants. For those a learned potential proposed how the ions follow a strain.", "known_error": "For about 75 oxides and nitrides, the value at 300 K was a median 1.0 times the measured one, and 0.7 to 1.6 for eight in ten. Such cells' Young's moduli average about a fifth under the measured ones, so the speeds are probably a tenth low.", "longitudinal_and_transverse_speeds_km_per_s": [4.9, 2.59], "at_300_k_w_per_m_k": 0.87, "at_high_temperature_w_per_m_k": 0.96}, "thermodynamics": {"method": "Our harmonic sums over the same r²SCAN+rVV10 modes of our DFT code, at constant volume.", "known_error": "They weren't checked against measurements. They leave out anharmonicity, expansion, the glass transition and the configurational entropy.", "heat_capacity_j_per_g_k": {"100 K": 0.206, "150 K": 0.299, "200 K": 0.373, "250 K": 0.432, "300 K": 0.48, "400 K": 0.549, "500 K": 0.594, "600 K": 0.624}, "vibrational_entropy_at_300_k_j_per_k_and_mole_of_atoms": 18.2, "zero_point_energy_mev_per_atom": 86.1}, "vibrations": {"method": "Our sums over the same harmonic r²SCAN+rVV10 modes and Allen–Feldman diffusivities of our DFT code, with the cells pooled. A participation ratio is 1 where all atoms share a mode's energy equally.", "known_error": "They weren't checked against measurements. In four cells of various glasses, VASP's wavenumbers agreed within about 5 cm⁻¹ (root mean square). So small a cell describes the lowest band poorly, and overstates a localised mode's participation ratio.", "columns": ["per cent of the modes", "their mean diffusivity in mm²/s", "per cent of the conductivity at 300 K", "their mean participation ratio at Γ", "per cent of the infrared intensity at Γ, by the Born charges of every cell"], "by_wavenumber_per_cm": {"0 to 100": [9.8, 0.576, 26.4, 0.21, 0.9], "100 to 200": [16.6, 0.369, 27.8, 0.35, 6.3], "200 to 300": [13.9, 0.273, 16.0, 0.39, 7.0], "300 to 400": [11.7, 0.251, 11.1, 0.37, 6.1], "400 to 500": [11.8, 0.274, 10.5, 0.4, 11.1], "500 to 600": [7.0, 0.182, 3.6, 0.32, 4.7], "600 to 700": [3.8, 0.095, 0.8, 0.22, 3.2], "700 to 800": [4.1, 0.088, 0.6, 0.18, 4.0], "800 to 900": [3.9, 0.064, 0.3, 0.1, 10.8], "900 to 1000": [8.8, 0.147, 1.3, 0.18, 24.3], "1000 to 1100": [7.0, 0.229, 1.3, 0.18, 16.9], "1100 to 1200": [1.8, 0.191, 0.2, 0.07, 4.4], "1200 to 1300": [0.1, 0.093, 0.0, 0.02, 0.3]}}, "dielectric_response": {"method": "Perturbation theory in r²SCAN+rVV10 by our DFT code, on a shifted 2×2×2 mesh, with the ions' part from the harmonic modes at Γ. One soft mode can dominate that part in a cell, so these are medians over every cell.", "known_error": "These weren't themselves checked against measurements. In 356 oxide cells both constants were a median 2% above those of a method in VASP, whose static constant erred by about 25% against measured oxides. That one was 1.6 to 1.8 times too high for five of nine films with much La or Zr, and only 0.4 to 0.6 of the four highest measured constants, those of Nb₂O₅, SrTa₂O₆, LaLuO₃ and a bismuth borate.", "electronic_dielectric_constant": 3.02, "static_dielectric_constant": 11.1, "mean_born_charges_e": {"La": 3.99, "O": -1.93, "Si": 3.23}}, "run_times": ["r²SCAN+rVV10 relaxation, perturbation theory with a field and Allen–Feldman sums in our DFT code, 6 runs (96 to 104 atoms): 355 to 722 s each on 16 vCPUs (AMD EPYC)."]}